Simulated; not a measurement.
{"formula": "Ag8GeTe6", "space_group": "P1", "property": "electric field gradients and quadrupole couplings", "method": {"name": "r²SCAN+rVV10", "program": "dft", "known_error": "In our tests on 74 crystals, 83 quadrupole couplings of various elements lay typically 10% from the measured ones, and within 25% four times in five, though small ones can be far off."}, "notes": ["The gradients are for atoms at rest. Vzz is the tensor's principal value of largest size. A coupling is the size of eQVzz/h, for the isotope's tabulated quadrupole moment Q (Stone, IAEA, INDC(NDS)-0833, 2021). A site's number counts its element's sites in the structure's order.", "Spin–orbit coupling is left out, which can move the gradients at and beside Te. In our tests it moved some heavy elements' by next to nothing, and Bi's in Bi₂Se₃ by over half.", "The remaining notes are on the crystal's structure and ground state.", "r²SCAN+rVV10 puts Cu's and Ag's filled d levels too high, so such a compound's gap is typically 0.6 to 1.1 eV too narrow, and can close."], "caution": "Some of these results are doubtful; see the notes after them.", "values": {"sites": {"Ag1": {"Vzz_1e21_V_per_m2": -8.83, "asymmetry": 0.67}, "Ag2": {"Vzz_1e21_V_per_m2": 7.89, "asymmetry": 0.25}, "Ag3": {"Vzz_1e21_V_per_m2": 8.46, "asymmetry": 0.96}, "Ag4": {"Vzz_1e21_V_per_m2": -10.4, "asymmetry": 0.42}, "Ag5": {"Vzz_1e21_V_per_m2": 3.71, "asymmetry": 0.24}, "Ag6": {"Vzz_1e21_V_per_m2": 7.82, "asymmetry": 0.77}, "Ag7": {"Vzz_1e21_V_per_m2": -4.38, "asymmetry": 0.72}, "Ag8": {"Vzz_1e21_V_per_m2": -4.49, "asymmetry": 0.91}, "Ge": {"Vzz_1e21_V_per_m2": -2.58, "asymmetry": 0.56, "Vzz_axis": "at 25° to its shortest bond (to Te)", "isotope": "73Ge", "quadrupole_coupling_size_MHz": 12.2, "highest_NQR_line_MHz": 1.98}, "Te1": {"Vzz_1e21_V_per_m2": 43.0, "asymmetry": 0.26}, "Te2": {"Vzz_1e21_V_per_m2": -6.32, "asymmetry": 0.76}, "Te3": {"Vzz_1e21_V_per_m2": 30.6, "asymmetry": 0.24}, "Te4": {"Vzz_1e21_V_per_m2": 31.3, "asymmetry": 0.63}, "Te5": {"Vzz_1e21_V_per_m2": 39.4, "asymmetry": 0.37}, "Te6": {"Vzz_1e21_V_per_m2": -13.6, "asymmetry": 0.4}}}, "structure": {"cell": {"a": 8.279, "b": 8.101, "c": 8.146, "alpha": 61.36, "beta": 59.11, "gamma": 60.18}, "sites": [["Ag", "1a", 0, 0, 0], ["Ag", "1a", 0.2374, 0.577, 0.1898], ["Ag", "1a", 0.191, 0.0556, 0.1966], ["Ag", "1a", 0.3389, 0.3334, 0.5807], ["Ag", "1a", 0.6003, 0.1093, 0.2827], ["Ag", "1a", 0.4205, 0.8904, 0.8638], ["Ag", "1a", 0.8539, 0.1222, 0.5802], ["Ag", "1a", 0.9506, 0.4316, 0.5761], ["Ge", "1a", 0.7753, 0.5856, 0.1141], ["Te", "1a", 0.155, 0.4516, 0.9784], ["Te", "1a", 0.2351, 0.0495, 0.5925], ["Te", "1a", 0.6507, 0.4659, 0.9713], ["Te", "1a", 0.6274, -0.029, 0.9899], ["Te", "1a", 0.5954, 0.5098, 0.4954], ["Te", "1a", 0.9321, 0.8402, 0.4111]], "relaxed_in": "r²SCAN+rVV10", "starting_structure": "a calculated one from the Materials Project"}, "ground_state": {"method": "r²SCAN+rVV10", "program": "dft", "energy_above_hull_meV_per_atom": 14, "magnetic_order": "none"}, "notes_on_the_results": {"notes": ["By Löwdin's projections, Ge's p orbital along the axis of Vzz holds 0.85 electrons, and the two across it 0.83 each on average. These counts move charge from anions to cations, so they compare only between sites with like neighbours, and to about 0.03 electron. In our tests an imbalance of under 0.2 electron followed the gradient poorly.", "Where the asymmetry is near 1, Vzz's sign and axis say little.", "The remaining notes are on the crystal's structure and ground state.", "The crystal's relaxation moved far from the starting structure.", "The crystal lies 14 meV per atom above another structure of this formula, one built by analogy with a form of Ag₈GeS₆, in space group Pna2_1.", "The ground state's band edges weren't searched for again with spin–orbit coupling, so its gap with that may be too wide."]}, "run_times": {"this_property": ["r²SCAN+rVV10 single point with electric field gradients (15 atoms, 120 k-points): 72 s on 16 vCPUs (Intel Xeon).", "r²SCAN+rVV10 single point (15 atoms, 120 k-points): 94 s on 16 vCPUs (Intel Xeon).", "Together these used 44 vCPU-minutes."]}}